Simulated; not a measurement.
{"film": "amorphous In–Ga oxide (In:Ga = 3:1)", "defect": "an oxygen vacancy", "method": "Plane-wave PAW DFT in VASP 6.6.1, with the potentials In_d, Ga_d_GW, Zn, O and H, at 450 eV, in a periodic amorphous cell of about 72 metal atoms, made self-consistent at the one k-point (¼, ¼, ¼). Each run begins with a rough one in PBEsol, which in a charged cell gives a BRMIX warning, as it starts from neutral atoms. Every run is a single point at a structure that r²SCAN relaxed in our DFT code, in a cell that a learned potential had quenched. A defect's structure is a minimum from a search about one site. It needn't be the lowest there, nor its charge the stable one. The cell has one defect for about 100 O, and a uniform background cancels any charge. Its O are matched to the perfect film's by the least movement, which also names any vacant site, and a distance from the defect is from the nearest of that site and its H. r²SCAN and LAK are meta-GGAs, and HSE06 is a screened hybrid. A quadrupole coupling, as NMR sees it, is C_Q = eQV_zz/h, where V_zz is the largest principal value in size of the electric field gradient at the nucleus, with the atoms at rest and no spin. η is that tensor's asymmetry, from 0 to 1, and near 1 the sign of C_Q means little. Q is 2.85783 for ²H, −25.58 for ¹⁷O, 772 for ¹¹⁵In, 107 for ⁷¹Ga and 122 for ⁶⁷Zn, in mb (Pyykkö, Mol. Phys. 116, 1328, 2018), the last good to 8%. The cores are frozen, so their polarisation is left out. The atoms described are any H, any hydroxyl's O, the nearest metal to any H on metal and, where electrons are trapped, the nearby metal or pair of metals whose spheres gain most s electrons in r²SCAN. Beside an H, those must also match the metals that hold the electrons in our DFT code. If that leaves no O or no metal, the most changed one is added, which is that within 4 Å whose 1s level the defect moves most, up or down. In, Ga and Zn count as bonded to O within 2.65, 2.35 and 2.5 Å, and to H within 2.45, 2.2 and 2.25, and H to O within 1.3.", "film's_making": "The film is modelled by 8 cubic, periodic and stoichiometric cells of 180 atoms, with no surface and no hydrogen of their own. A learned potential cooled each from a melt, at 10 K/ps from 1,900 to 700 K, at no pressure. r²SCAN relaxed the cells to zero pressure, though a cube keeps a shear stress of about 1 GPa, and aged them: it put a vacancy (neutral, and +2) or a proton at each O, or a hydride beside each metal atom, relaxed, undid that and relaxed again, and kept any form that was over 0.04 eV lower with no O–O or metal–metal bond. A wider search can still find lower ones. A sputtered or ALD film isn't made so, and its structure may differ.", "known_errors": "Against PySCF's r²SCAN with all electrons in 11 small molecules, the gradients at In, Ga and Zn were on average 10 to 12% too small with the usual potentials, and 2 to 4% with semicore ones, which free the next s and p shells. With either they were about 4% too small at O, and 3% too large at H. In four cells of amorphous InGaZnO₄, semicore potentials raised In's by 10%, Ga's by 9% and Zn's by 4%. No value here is corrected for that. In five defects' cells with the usual potentials, a cutoff of 600 eV or four k-points moved an element's in r²SCAN by under 1% on average. No larger cell was tried, and no second code has repeated a film.", "lab_check": "Against seven measured couplings of Zn, Ga and O in crystalline oxides and hydroxides, r²SCAN's median miss was 20%, which misses our bar of 15%, LAK's 20% and HSE06's 18%. r²SCAN's were 20 to 26% too small at three Ga, 43% at the one Zn, and up to 17% too large at three O. With semicore potentials, which we tried afterwards, its median miss was 18%. We found none at In or H, or in a film.", "series": "Quadrupole couplings: oxygen vacancies in amorphous In–Ga oxide (In:Ga = 3:1)", "cell": {"name": "cell 8, site 134", "atoms_with_no_defect": "In54 Ga18 O108", "side_Å": 13.25, "film's_density_g/cm³": 6.51}, "charge": "+2", "metals_about_the_vacant_site_in_the_perfect_film": "In3", "atoms_within_4_Å_of_the_defect_or_described_below,_by_their_numbers_in_this_cell,_xyz_in_Å": "the vacant site: 0.00 0.00 0.00; O 111: 1.92 -0.88 1.14; In 50: -0.21 2.25 -1.02; In 13: 1.24 0.85 2.08; O 153: -0.48 -1.11 -2.45; O 131: 0.47 2.54 0.91; O 138: -2.65 -1.04 0.12; In 22: -1.29 -2.33 -1.02; O 135: -2.07 1.32 -1.46; O 72: 2.53 0.86 -1.13; O 156: -0.93 0.89 2.66; Ga 69: 2.99 -0.71 -0.32; O 92: 0.60 -3.09 -0.33; In 37: 1.46 -0.06 -2.84; In 36: -2.55 -0.34 2.28; O 123: 2.40 -1.77 -1.83; O 83: 0.64 1.91 -2.90; Ga 60: -3.29 -0.04 -1.40; In 3: 1.40 -2.87 1.64; O 151: -0.39 -2.27 2.82; In 9: -1.18 3.10 2.21", "about_this_form": ["The film doesn't go back once this defect is undone, so its changes include a lasting rearrangement."], "nuclei": [{"nucleus": "¹⁷O of atom 83", "is": "the most changed O within 4 Å", "neighbours_(and_how_many_O_each_metal_has)": "In at 2.06 Å (5 O), In at 2.09 Å (4 O), In at 2.14 Å (6 O)", "from_the_defect_Å": 3.53, "in_the_perfect_film": "In at 2.05 Å (5 O), In at 2.11 Å (6 O), In at 2.12 Å (5 O)", "moved_from_there_Å": 0.18, "in_the_perfect_film_in_r²SCAN": {"C_Q_MHz": 5.4, "η": 0.54}, "C_Q_MHz": {"r²SCAN": 5.36, "LAK": 5.06, "HSE06": 5.57}, "η": {"r²SCAN": 0.45, "LAK": 0.47, "HSE06": 0.44}}, {"nucleus": "¹¹⁵In of atom 50", "is": "the most changed metal within 4 Å", "neighbours": "O at 2.07, 2.09, 2.11 and 2.12 Å; nearest metal In at 3.11 Å", "from_the_defect_Å": 2.48, "in_the_perfect_film": "O at 2.12, 2.13, 2.14, 2.21 and 2.22 Å; nearest metal In at 3.17 Å", "moved_from_there_Å": 0.37, "in_the_perfect_film_in_r²SCAN": {"C_Q_MHz": -130, "η": 0.72}, "C_Q_MHz": {"r²SCAN": -241, "LAK": -238, "HSE06": -256}, "η": {"r²SCAN": 0.72, "LAK": 0.72, "HSE06": 0.73}}], "other_atoms_within_4_Å": {"columns": "the atom (and its neighbours), its distance from the defect in Å, C_Q in MHz in the perfect film in r²SCAN, the same here in r²SCAN, LAK and HSE06, and η here in r²SCAN", "rows": ["O 111 (In2Ga) 2.41 2.96 5.01 4.54 5.32 0.37", "In 13 (5 O) 2.57 388 117 116 124 0.64", "O 153 (In2Ga) 2.73 5.31 5.94 5.59 6.14 0.06", "O 131 (In4) 2.74 1.22 -3.17 -3.00 -3.30 0.70", "O 138 (In3Ga) 2.84 -2.41 -2.04 -1.87 -2.16 0.76", "In 22 (5 O) 2.85 196 253 249 266 0.53", "O 135 (In2Ga) 2.86 5.55 6.33 5.97 6.57 0.79", "O 72 (In2Ga) 2.90 4.72 3.94 3.68 4.14 0.20", "O 156 (In4) 2.96 -3.29 -3.57 -3.28 -3.79 0.43", "Ga 69 (4 O) 3.09 27.8 25.2 25.4 26.2 0.49", "O 92 (In3Ga) 3.17 2.81 2.33 2.22 2.37 0.65", "In 37 (6 O) 3.19 188 184 181 192 0.49", "In 36 (5 O) 3.44 -318 -315 -312 -335 0.32", "O 123 (In2Ga2) 3.50 2.73 2.29 2.20 2.28 0.78", "Ga 60 (4 O) 3.57 -24.7 -21.1 -21.3 -22.2 0.67", "In 3 (6 O) 3.59 -190 -138 -138 -145 0.27", "O 151 (In2Ga) 3.65 -3.02 -2.88 -2.69 -3.01 0.76", "In 9 (5 O) 3.99 -254 -329 -325 -346 0.59"]}, "run_times": ["r²SCAN ground state, with core levels and field gradients, in VASP, 2 runs (179 to 180 atoms): 496 to 648 s each on 16 vCPUs (AMD EPYC).", "LAK ground state, with core levels and field gradients, in VASP (179 atoms): 812 s on 16 vCPUs (AMD EPYC).", "HSE06 ground state, with core levels and field gradients, in VASP (179 atoms): 2,881 s on 16 vCPUs (AMD EPYC)."]}